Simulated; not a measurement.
{"material": "amorphous Si₀.₉Hf₀.₁O₁.₄₅N₀.₃₆ on 4H-SiC", "family": "amorphous insulators on GaN and silicon carbide", "design": {"channel": "4H-SiC", "host": "Si", "guest": "Hf", "share": 0.1, "nitrogen": 0.2}, "what": "one cell of amorphous Si₀.₉Hf₀.₁O₁.₄₅N₀.₃₆", "formula": "Hf4N14O59Si36", "method": "Quenched from the melt with the learned potential PET-MAD, which also gave the vibrations, and relaxed with its cell in r²SCAN (our DFT code). The gap with vibrations is from one snapshot, so its difference from the gap at rest is noisy. A gap is at Γ. It passes over one filled level for every 20 anions, and up to as many empty ones that are spread over fewer than ten atoms. The optical permittivity is from r²SCAN in VASP.", "check_against_measurements": {"summary": "Barriers for holes were compared with 18 photoemission values from three groups, mostly of simple oxides on GaN. A change of insulator within one group's values was 0.63 eV off, against 1.03 eV for predicting no change, but among the metal oxides alone it was hardly better than predicting no change. Barriers for electrons failed the same check (1.6 eV off, no better than no change), and oxynitrides, the interface's own dipole and the other properties are unchecked.", "properties": {"barrier for holes": {"bar": "missed, with an error in a change of 0.63 eV, where 0.5 was allowed and predicting no change gives 1.03", "least_change_taken_as_resolved": "0.65 eV"}}, "failed": {"barrier for electrons": "an error in a change of 1.63 eV, against a bar of 0.50 and 1.60 for predicting no change"}}, "known_limit": "Against 12 measured cases on GaN and SiC, ten of this method's conduction edges were within about 0.8 eV, as often high as low. MgO's was about 3 eV too low, and that of an oxide of Al and Ti 1.5 eV too high. So a change in the barrier for electrons between insulators was no better than predicting none.", "caveats": ["By our own rule, a cell is partly crystallised if its cations' strongest Bragg peak is over half a perfect crystal's. Glassy ones have 0.15 to 0.4 of it, and some lie between.", "The hybrid's gaps of these glasses can miss those of real films by about 2 eV either way. Silica's is 9.9 eV against a measured 8.9 (Afanas'ev and Stesmans, 2000), and MgO's barriers on GaN are 2.3 eV for holes and 0.1 for electrons, against a measured 1.2 and 2.8 (Supardan and colleagues, 2019)."], "quench_ps": 13.8, "partly_crystallised": false, "density_g_cm3": 2.82, "optical_permittivity_zz": 2.503, "gap_ev": {"r2scan": 4.289, "hse06": 6.002, "dielectric_dependent_pbe0": 7.496, "dielectric_dependent_pbe0_with_vibrations": 7.477}, "cations": {"Hf": {"anions_around": 5.5, "median_bond_angstrom": 2.092}, "Si": {"anions_around": 3.944, "median_bond_angstrom": 1.639}}, "largest_force_left_ev_angstrom": 0.058, "structure_from_learned_potential": {"lattice_angstrom": [[11.917, 0.0, 0.0], [0.0, 11.917, 0.0], [0.0, 0.0, 11.917]], "sites_fractional": [["O", 0.8113, 0.5493, 0.4814], ["O", 0.1417, 0.8825, 0.8405], ["O", 0.4951, 0.7718, 0.2317], ["O", 0.5931, 0.1878, 0.5854], ["Si", 0.0224, 0.2321, 0.249], ["Si", 0.3836, 0.7018, 0.6676], ["Si", 0.5883, 0.7394, 0.5312], ["Si", 0.4907, 0.5036, 0.5856], ["O", 0.6991, 0.3556, 0.442], ["O", 0.4849, 0.7777, 0.6145], ["N", 0.814, 0.4598, 0.2715], ["Si", 0.4051, 0.9926, 0.9384], ["O", 0.2123, 0.9267, 0.6327], ["N", 0.7012, 0.5252, 0.1086], ["O", 0.0454, 0.476, 0.8674], ["Si", 0.836, 0.1352, 0.2376], ["Si", 0.2965, 0.5618, 0.9992], ["O", 0.9024, 0.632, 0.1228], ["O", 0.724, 0.7464, 0.5675], ["Si", 0.778, 0.9317, 0.1587], ["O", 0.3247, 0.1155, 0.2309], ["Si", 0.7963, 0.5864, 0.2004], ["O", 0.1677, 0.8784, 0.3254], ["Si", 0.4819, 0.5671, 0.8413], ["O", 0.3445, 0.0894, 0.0107], ["O", 0.368, 0.2238, 0.6371], ["Si", 0.9046, 0.2984, 0.5984], ["O", 0.6169, 0.344, 0.2205], ["O", 0.2488, 0.3124, 0.4759], ["O", 0.7733, 0.3054, 0.6387], ["O", 0.3378, 0.9804, 0.8209], ["N", 0.8105, 0.015, 0.0524], ["O", 0.4254, 0.8761, 0.0039], ["Si", 0.8146, 0.4295, 0.4118], ["O", 0.2106, 0.6091, 0.9041], ["N", 0.6173, 0.5349, 0.8777], ["N", 0.0961, 0.3379, 0.211], ["O", 0.506, 0.1843, 0.336], ["O", 0.7007, 0.1431, 0.2332], ["Si", 0.9454, 0.9595, 0.0148], ["Si", 0.3669, 0.1737, 0.1157], ["Si", 0.6615, 0.3085, 0.5635], ["O", 0.3302, 0.1061, 0.4546], ["Si", 0.2226, 0.383, 0.1798], ["O", 0.7182, 0.1736, 0.883], ["O", 0.3124, 0.774, 0.7561], ["O", 0.4479, 0.9709, 0.3289], ["O", 0.3485, 0.794, 0.4116], ["Si", 0.6596, 0.6054, 0.0005], ["O", 0.5063, 0.1827, 0.1176], ["Si", 0.2749, 0.1976, 0.54], ["Si", 0.7552, 0.5549, 0.831], ["Si", 0.4014, 0.0952, 0.3402], ["O", 0.8967, 0.223, 0.3228], ["N", 0.9482, 0.8267, 0.9491], ["O", 0.9343, 0.1653, 0.5961], ["O", 0.2319, 0.4883, 0.0904], ["Si", 0.0189, 0.821, 0.825], ["Hf", 0.0394, 0.0437, 0.6191], ["O", 0.978, 0.0583, 0.929], ["Si", 0.9513, 0.3888, 0.825], ["Si", 0.8707, 0.7267, 0.0215], ["O", 0.9157, 0.3648, 0.4796], ["Si", 0.7324, 0.6081, 0.5731], ["O", 0.1539, 0.5487, 0.6905], ["N", 0.5925, 0.5924, 0.5378], ["O", 0.283, 0.6833, 0.5719], ["Si", 0.2511, 0.8937, 0.7611], ["O", 0.3947, 0.4804, 0.49], ["N", 0.0774, 0.7188, 0.5372], ["O", 0.9586, 0.2746, 0.8919], ["Si", 0.4553, 0.7434, 0.0039], ["Si", 0.9951, 0.8246, 0.5768], ["O", 0.5348, 0.0361, 0.911], ["O", 0.0856, 0.1221, 0.3048], ["Hf", 0.2052, 0.8373, 0.4785], ["O", 0.3974, 0.4991, 0.9269], ["N", 0.5501, 0.3804, 0.6258], ["O", 0.3067, 0.293, 0.1112], ["O", 0.5141, 0.2229, 0.7951], ["Si", 0.5837, 0.2143, 0.2276], ["Si", 0.1127, 0.5801, 0.8171], ["Si", 0.1644, 0.6088, 0.5704], ["Hf", 0.8616, 0.1797, 0.9834], ["Si", 0.5934, 0.1458, 0.8679], ["Si", 0.4539, 0.838, 0.3463], ["O", 0.9744, 0.3662, 0.6921], ["O", 0.032, 0.6877, 0.7992], ["N", 0.4338, 0.5708, 0.7036], ["O", 0.4681, 0.7009, 0.8738], ["Si", 0.6289, 0.7786, 0.2758], ["O", 0.724, 0.6818, 0.2716], ["N", 0.5799, 0.8065, 0.4098], ["Si", 0.73, 0.3958, 0.1629], ["N", 0.7797, 0.6571, 0.9333], ["N", 0.019, 0.9331, 0.4864], ["O", 0.6647, 0.9004, 0.2239], ["O", 0.3543, 0.6712, 0.0588], ["Hf", 0.0385, 0.9687, 0.2905], ["O", 0.8135, 0.8088, 0.1156], ["O", 0.1667, 0.1448, 0.5974], ["O", 0.7832, 0.3034, 0.0807], ["O", 0.8542, 0.9976, 0.2687], ["Si", 0.2797, 0.436, 0.4284], ["O", 0.5797, 0.7059, 0.0493], ["O", 0.2908, 0.4286, 0.2941], ["Si", 0.4958, 0.2519, 0.6611], ["O", 0.9404, 0.1665, 0.1446], ["O", 0.0226, 0.942, 0.128], ["O", 0.1785, 0.5202, 0.4695], ["O", 0.7702, 0.5806, 0.6994], ["O", 0.8295, 0.444, 0.8498], ["N", 0.9717, 0.8833, 0.7014]]}, "structure_after_r2scan": {"lattice_angstrom": [[11.978, -0.085, 0.016], [-0.085, 11.998, -0.097], [0.016, -0.097, 11.742]], "sites_fractional": [["O", 0.8116, 0.555, 0.4793], ["O", 0.1414, 0.8813, 0.8412], ["O", 0.4957, 0.7746, 0.2287], ["O", 0.5885, 0.1907, 0.5831], ["Si", 0.0239, 0.2312, 0.2491], ["Si", 0.3813, 0.6993, 0.6678], ["Si", 0.5864, 0.7388, 0.5322], ["Si", 0.4904, 0.5024, 0.5847], ["O", 0.6982, 0.3598, 0.4432], ["O", 0.4838, 0.7758, 0.6172], ["N", 0.8126, 0.4623, 0.2705], ["Si", 0.4077, 0.9887, 0.9392], ["O", 0.2158, 0.9235, 0.6316], ["N", 0.6995, 0.5244, 0.1076], ["O", 0.043, 0.4787, 0.8693], ["Si", 0.8375, 0.136, 0.2406], ["Si", 0.2969, 0.5614, 0.0001], ["O", 0.8999, 0.6352, 0.1246], ["O", 0.7207, 0.7476, 0.5694], ["Si", 0.7792, 0.9334, 0.1606], ["O", 0.3278, 0.117, 0.234], ["Si", 0.7938, 0.5876, 0.2009], ["O", 0.1747, 0.8879, 0.3233], ["Si", 0.4811, 0.5681, 0.8405], ["O", 0.3468, 0.0852, 0.0117], ["O", 0.3652, 0.2282, 0.6415], ["Si", 0.9022, 0.2984, 0.597], ["O", 0.617, 0.3441, 0.2219], ["O", 0.2462, 0.3094, 0.477], ["O", 0.7717, 0.3018, 0.6386], ["O", 0.3402, 0.9751, 0.8209], ["N", 0.8109, 0.0153, 0.0528], ["O", 0.4283, 0.8751, 0.0071], ["Si", 0.8135, 0.4333, 0.4125], ["O", 0.2107, 0.6084, 0.906], ["N", 0.6162, 0.5368, 0.8743], ["N", 0.0996, 0.3349, 0.2103], ["O", 0.5097, 0.1841, 0.3402], ["O", 0.7032, 0.1459, 0.2353], ["Si", 0.9437, 0.9618, 0.0117], ["Si", 0.3695, 0.1724, 0.1166], ["Si", 0.6596, 0.3098, 0.5643], ["O", 0.3321, 0.1062, 0.4586], ["Si", 0.226, 0.379, 0.1777], ["O", 0.7187, 0.1689, 0.8798], ["O", 0.3087, 0.7698, 0.7579], ["O", 0.4499, 0.9719, 0.331], ["O", 0.3493, 0.7926, 0.4093], ["Si", 0.6587, 0.6051, 0.0002], ["O", 0.5083, 0.1815, 0.1188], ["Si", 0.2734, 0.1972, 0.5429], ["Si", 0.7546, 0.5548, 0.8295], ["Si", 0.4045, 0.0954, 0.3434], ["O", 0.9004, 0.223, 0.3273], ["N", 0.9457, 0.8279, 0.9478], ["O", 0.9348, 0.1668, 0.5925], ["O", 0.2345, 0.4845, 0.09], ["Si", 0.0186, 0.82, 0.8233], ["Hf", 0.0349, 0.0443, 0.6207], ["O", 0.974, 0.0581, 0.922], ["Si", 0.9489, 0.3906, 0.827], ["Si", 0.8699, 0.7287, 0.0224], ["O", 0.9128, 0.3697, 0.4806], ["Si", 0.73, 0.6108, 0.5718], ["O", 0.1529, 0.5505, 0.6888], ["N", 0.5915, 0.5924, 0.5363], ["O", 0.2837, 0.6809, 0.5684], ["Si", 0.251, 0.8898, 0.7613], ["O", 0.3942, 0.4759, 0.4899], ["N", 0.0797, 0.7175, 0.5312], ["O", 0.956, 0.2776, 0.8941], ["Si", 0.4566, 0.7431, 0.008], ["Si", 0.9976, 0.8225, 0.5722], ["O", 0.5354, 0.0336, 0.9071], ["O", 0.0858, 0.1228, 0.3049], ["Hf", 0.2078, 0.8372, 0.4753], ["O", 0.3973, 0.5002, 0.9268], ["N", 0.5503, 0.3823, 0.6285], ["O", 0.3091, 0.2894, 0.1079], ["O", 0.5155, 0.222, 0.7965], ["Si", 0.586, 0.2143, 0.2297], ["Si", 0.112, 0.581, 0.8179], ["Si", 0.1643, 0.6083, 0.5666], ["Hf", 0.8595, 0.1794, 0.9821], ["Si", 0.5936, 0.1438, 0.8661], ["Si", 0.4546, 0.8398, 0.346], ["O", 0.9727, 0.3659, 0.6926], ["O", 0.0323, 0.6869, 0.8009], ["N", 0.4313, 0.5703, 0.7025], ["O", 0.4676, 0.7008, 0.8751], ["Si", 0.6283, 0.7801, 0.2754], ["O", 0.7217, 0.6835, 0.272], ["N", 0.5783, 0.8071, 0.4111], ["Si", 0.7283, 0.3966, 0.1614], ["N", 0.7793, 0.6571, 0.9335], ["N", 0.0192, 0.9322, 0.4843], ["O", 0.6661, 0.9013, 0.2258], ["O", 0.3551, 0.6706, 0.0623], ["Hf", 0.042, 0.9696, 0.2905], ["O", 0.8152, 0.8114, 0.1182], ["O", 0.1653, 0.1408, 0.599], ["O", 0.7805, 0.3033, 0.0786], ["O", 0.8549, 0.0004, 0.2713], ["Si", 0.2793, 0.4315, 0.4285], ["O", 0.5811, 0.7052, 0.0502], ["O", 0.2954, 0.423, 0.2931], ["Si", 0.4938, 0.2546, 0.6625], ["O", 0.939, 0.1693, 0.144], ["O", 0.0221, 0.9479, 0.1252], ["O", 0.1793, 0.5164, 0.4666], ["O", 0.7714, 0.5808, 0.697], ["O", 0.8275, 0.4452, 0.8493], ["N", 0.9723, 0.8798, 0.6993]]}, "run_times": ["r²SCAN and HSE06 on the channel's crystal in our DFT code (8 atoms): 8 s on 16 vCPUs (Intel Xeon).", "melt, quench and vibrations of the glass with PET-MAD, 6 runs (113 atoms): 2,670 to 3,103 s each on 4 vCPUs (AMD EPYC).", "r²SCAN relaxation of the glass in our DFT code, 6 runs (113 atoms): 217 to 506 s each on 16 vCPUs (Intel Xeon).", "levels of the glass in our DFT code, once with HSE06 and twice with dielectric-dependent PBE0, 6 runs (113 atoms): 261 to 676 s each on 16 vCPUs (Intel Xeon).", "melt and quench of the insulator on the channel with PET-MAD, 10 runs (289 atoms): 1,515 to 3,102 s each on 16 vCPUs (AMD EPYC).", "r²SCAN relaxation of the stack in our DFT code, 10 runs (385 atoms): 220 to 1,001 s each on 16 vCPUs (Intel Xeon)."]}